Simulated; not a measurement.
{"formula": "MgHg3Se4", "space_group": "I-42m", "property": "refractive index and optical absorption", "method": {"name": "r²SCAN+rVV10 by independent particles, moved to HSE06's gap, without excitons, local fields, phonons or spin–orbit coupling", "program": "dft", "known_error": "In our tests on 54 crystals with direct gaps over 1.2 eV, it missed the refractive index measured below the gap by 3% on average, while Abbe numbers were about a quarter too high, and absorption near the edge was often only half the measured."}, "notes": ["The remaining notes are on the crystal's structure and ground state.", "The ground state's two gaps alone don't show whether spin–orbit coupling has inverted the bands."], "caution": "Some of these results are doubtful; see the notes after them.", "values": {"refractive_index_at_long_wavelengths": 2.89, "electronic_permittivity": 8.35, "refractive_index_at_589_nm": 2.95, "refractive_index_at_589_nm_by_polarisation": {"across c": 2.96, "along c": 2.95}, "birefringence_at_long_wavelengths": 0.019, "birefringence_at_589_nm": 0.007, "abbe_number": null, "onset_of_direct_absorption_at_1_per_μm_eV": 0.81, "onset_above_band_gap_eV": 0.03, "onset_of_direct_absorption_at_10_per_μm_eV": 2.16, "direct_absorption_at_589_nm_per_μm": 9.6, "efficiency_of_an_ideal_solar_cell_0.5_μm_thick_by_direct_absorption_percent": 24.7}, "structure": {"cell": {"a": 6.089, "c": 12.171}, "sites": [["Mg", "2a", 0, 0, 0], ["Hg", "2b", 0, 0, 0.5], ["Hg", "4d", 0, 0.5, 0.25], ["Se", "8i", 0.2431, 0.2431, 0.1218]], "relaxed_in": "r²SCAN+rVV10", "starting_structure": "a calculated one from the Alexandria database"}, "ground_state": {"method": "r²SCAN+rVV10", "program": "dft", "energy_above_hull_meV_per_atom": 36, "magnetic_order": "none"}, "notes_on_the_results": {"notes": ["Every transition is moved up by 0.48 eV, which makes the least direct gap 0.78 eV, as in HSE06. That is also its band gap.", "The transition across r²SCAN+rVV10's least direct gap, at Γ, is allowed: its Kane energy 2|p|²/m is 8.39 eV, as a mean over polarisations (8.5 across c and 8.2 along c). That is summed over the 3 transitions within about 0.03 eV of the lowest.", "The polarisations' onsets lie close together: their spread, from where one reaches 1 per μm to where all do, is 0.03 eV.", "Up to 8 eV, the mean ε₂, smoothed, has peaks of 8.7 at 3.2 eV, 6.4 at 5.3 eV and 7.1 at 6.4 eV.", "Light of 589 nm lies above the direct gap, so the index there is the real part of a complex one, which we haven't tested and which can change fast with the wavelength. The mean index rises by 0.1562 from 656 to 486 nm, for an Abbe number of 12.5, which doesn't count, since the crystal absorbs at or near those wavelengths.", "Sunlight (AM1.5G) offers 55.7 mA/cm² above the band gap of 0.78 eV, of which a film 500 nm thick on a mirror, with no reflection at its front, absorbs 53.8. With only the radiative loss of a perfect absorber with that gap, a film's efficiency would be 24.7%. That is as uncertain as the absorption near the edge.", "The shift exceeds the gap that it corrects, so the strength of the absorption near the edge is uncertain.", "Spin–orbit coupling, which is left out, narrows the least direct gap by 0.12 eV, and may move the onsets by as much.", "The onsets share the error of HSE06's gap. In our tests on 27 semiconductors to which it gave under 1 eV, HSE06 missed the measured gap by 0.2 eV on average.", "The remaining notes are on the crystal's structure and ground state.", "In r²SCAN+rVV10, a gap as narrow as this crystal's is often half the real one, or less."]}, "run_times": {"this_property": ["HSE06 single point (8 atoms, 75 k-points): 18 s on 16 vCPUs (AMD EPYC).", "HSE06 single point with band energies (8 atoms, 75 k-points, bands at 3 k-points): 39 s on 16 vCPUs (AMD EPYC).", "r²SCAN+rVV10 single point with independent-particle optics, 2 runs (8 atoms, 147 k-points): 32 s (1 k-point for the optics, 11 empty bands) and 2.6 min (41 empty bands) on 4 vCPUs (AMD EPYC).", "Together these used 28 vCPU-minutes."]}}